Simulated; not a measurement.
{"material": "Al(111) on HfC(110) (rock salt structure)", "family": "metal films on conducting carbides and nitrides", "design": {"metal": "Al(111)", "substrate": "HfC(110)"}, "interface": "Al(111) on HfC(110) (rock salt structure)", "metal_structure": "fcc", "model": "A clean film on a clean face, at 0 K. It is strained to a common cell with at least six of its atoms to a layer, and never to a smaller one or a multiple of that, even where the two lattices match, so it usually meets the face at many different sites. The work of adhesion is the work to part them, or twice the metal's surface energy if that is less. The contact angle follows from it by the Young–Dupré equation.", "method": "r²SCAN+rVV10 with PAW, in the DFT code. The learned potential PET-MAD searched for the face's reconstruction and the film's placing, and DFT relaxed the lowest that it found, with the ceramic's lower half held and the film's outer layers rigid. There is no dipole correction. The film was laid on two reconstructions. The first is from a search of the face's smallest cell, and the second is the lowest that fits this cell from further searches, of larger cells too. The work is counted from the more stable interface, which is the first, to the lower of the two bare slabs and of the two free films. The structures, the distances and the work before the sides relax are that interface's. The ceramic's surface energy is that of the lowest reconstruction that PET-MAD found in short searches of the face's smallest cell and of larger ones, by r²SCAN+rVV10, with its own PAW datasets and a smooth cutoff centred on 390 eV. It was relaxed on the slab's top, and the underside's share was taken off, so that the value is for a slab with it on both faces. A longer search might lower it. The metal's surface energy is for the film's own strain, by r²SCAN+rVV10, with its own PAW datasets and a smooth cutoff centred on 300 eV. The crystal was strained in the plane as the film is, and its planes' spacing was relaxed. A slab of eight such planes, with one cell in the plane and so no room to reconstruct, was relaxed along its normal, and counted from that crystal. Left free, its planes had moved sideways by under 0.5 Å. With no strain that method gives 1.06 J/m², against 1.03 at 450 eV in the DFT code. Each material's crystal and the ceramic's surface energy were calculated once beforehand, and aren't among this design's timed runs. The crystals are from the DFT code.", "check_against_measurements": {"summary": "The work of adhesion was compared with published wetting, mostly read at second hand (Samsonov 1980, Xiao 1996, Nicholas 1998, Frage 2002, and others). Nearly all is of liquid drops, whose works were divided by 0.78, the median ratio of the liquids' measured tensions to the calculated surface energies. Only six pairs on these crystals were scored, too few for a verdict. Changes between Ag, Cu, Co and Ni on TiN were 0.89 J/m² off, against 1.68 for predicting none. The one change of substrate was 2.7 J/m² off, against a single doubtful angle for Co on ZrN, so the least change is supported only for a change of metal. On TiN and TiC, Ag, Cu, Co and Sn came out 0.5 to 1.2 J/m² too high. Pairs that reacted in the laboratory or were disputed were left out, though some are allowed here, such as Co on TiC. The angle was not scored, and the height is unchecked. Those six are all on the rock salt structure. Two that were found later, Cu on Mo₂C and Ag on Ti₂SnC, were missed by 0.1 and 0.2 J/m². The second was calculated to wet fully, so its value is just twice silver's surface energy. The other structures are unchecked, as are films of Sb, Bi and compounds.", "properties": {"work of adhesion": {"bar": "missed, with an error in a change of 1.30 J/m² where at most 0.45 was allowed, on 4 independent changes where 8 were needed", "least_change_taken_as_resolved": "1.5 J/m²"}}}, "caution": "Some of these results are doubtful; see the notes after them.", "work_of_adhesion_J_per_m2": 2.03, "work_to_part_J_per_m2": 3.8, "work_to_part_before_sides_relax_J_per_m2": 4.98, "work_to_part_by_PET_MAD_J_per_m2": null, "given_back_as_sides_relax_J_per_m2": null, "contact_angle_degrees": 0, "metal_surface_energy_J_per_m2": 1.01, "ceramic_surface_energy_mean_of_both_faces_J_per_m2": 3.9, "first_layer_above_highest_ceramic_atom_angstrom": 1.96, "first_layer_to_nearest_ceramic_atom": {"Al–C": {"least_angstrom": 1.91, "mean_angstrom": 2.79, "film_atoms": 14, "film_atoms_near_the_least": 7, "near_means_within_angstrom": 0.35}, "Al–Hf": {"least_angstrom": 2.82, "mean_angstrom": 2.96, "film_atoms": 14, "film_atoms_near_the_least": 14, "near_means_within_angstrom": 0.35}}, "in_the_top_angstrom_of_a_cell_of_the_bare_face": "1 C and 1 Hf, for the reconstruction under the film", "area_angstrom2": 91.0, "film_principal_strains": [-0.0052, -0.0523], "angle_as_laid_between_film_shortest_in_plane_bond_and_face_shortest_repeat_degrees": 0.0, "k_mesh": [6, 2, 1], "structure_relaxed_by_PET_MAD": {"cell_angstrom": [[0.0, 4.63, 0.0], [-19.644, 0.0, 0.0], [0.0, 0.0, 27.021]], "elements": ["C", "C", "C", "C", "C", "C", "Hf", "Hf", "Hf", "Hf", "Hf", "Hf", "C", "C", "C", "C", "C", "C", "Hf", "Hf", "Hf", "Hf", "Hf", "Hf", "C", "C", "C", "C", "C", "C", "Hf", "Hf", "Hf", "Hf", "Hf", "Hf", "C", "C", "C", "C", "C", "C", "Hf", "Hf", "Hf", "Hf", "Hf", "Hf", "C", "C", "C", "C", "C", "C", "Hf", "Hf", "Hf", "Hf", "Hf", "Hf", "Al", "Al", "Al", "Al", "Al", "Al", "Al", "Al", "Al", "Al", "Al", "Al", "Al", "Al", "Al", "Al", "Al", "Al", "Al", "Al", "Al", "Al", "Al", "Al", "Al", "Al", "Al", "Al", "Al", "Al", "Al", "Al", "Al", "Al", "Al", "Al", "Al", "Al", "Al", "Al", "Al", "Al", "Al", "Al", "Al", "Al", "Al", "Al", "Al", "Al", "Al", "Al", "Al", "Al", "Al", "Al"], "positions_angstrom": [[-16.37, 2.315, 5.5], [-13.096, 2.315, 5.5], [-9.822, 2.315, 5.5], [-6.548, 2.315, 5.5], [-3.274, 2.315, 5.5], [-19.644, 2.315, 5.5], [-16.371, 0.001, 5.58], [-13.097, 0.001, 5.58], [-9.822, 0.001, 5.58], [-6.548, 0.001, 5.58], [-3.274, 0.001, 5.58], [-0.0, 0.001, 5.58], [-14.734, 0.001, 7.022], [-11.46, 0.001, 7.022], [-8.186, 0.001, 7.022], [-4.912, 0.001, 7.022], [-1.638, 0.001, 7.022], [-18.008, 0.001, 7.022], [-14.733, 2.316, 7.056], [-11.459, 2.316, 7.056], [-8.185, 2.316, 7.056], [-4.911, 2.316, 7.056], [-1.637, 2.316, 7.056], [-18.007, 2.316, 7.056], [-16.37, 2.315, 8.716], [-13.096, 2.315, 8.716], [-9.822, 2.315, 8.716], [-6.548, 2.315, 8.716], [-3.274, 2.315, 8.716], [0.0, 2.315, 8.716], [-16.37, 0.0, 8.716], [-13.096, 0.0, 8.716], [-9.822, 0.0, 8.716], [-6.548, 0.0, 8.716], [-3.274, 0.0, 8.716], [0.0, 0.0, 8.716], [-14.724, -0.0, 10.389], [-11.454, -0.01, 10.349], [-8.181, -0.006, 10.402], [-4.944, -0.003, 10.392], [-1.634, 0.004, 10.376], [-17.994, 0.011, 10.47], [-14.721, 2.317, 10.3], [-11.449, 2.306, 10.279], [-8.187, 2.309, 10.316], [-4.936, 2.312, 10.303], [-1.639, 2.32, 10.297], [-18.003, 2.328, 10.442], [-16.263, 2.331, 12.094], [-13.008, 2.301, 11.905], [-9.832, 2.291, 11.959], [-6.574, 2.325, 12.046], [-3.348, 2.304, 11.904], [-0.082, 2.34, 12.049], [-16.31, 0.022, 11.978], [-13.06, -0.018, 11.896], [-9.856, -0.015, 11.889], [-6.567, -0.012, 11.968], [-3.284, -0.004, 11.865], [-0.037, 0.026, 11.96], [-19.236, 7.104, 14.043], [-17.96, 4.82, 14.563], [-21.539, 6.934, 13.181], [-21.008, 4.66, 14.534], [-24.544, 6.908, 13.221], [-23.787, 4.493, 14.536], [-27.906, 6.906, 13.23], [-26.2, 5.433, 14.908], [-31.073, 6.919, 13.189], [-28.613, 4.498, 14.56], [-34.097, 6.873, 13.17], [-31.408, 4.603, 14.503], [-36.351, 7.155, 14.109], [-34.351, 4.571, 14.521], [-19.223, 4.403, 16.897], [-17.762, 6.729, 16.769], [-22.064, 4.453, 16.922], [-20.69, 6.769, 16.448], [-24.761, 4.474, 16.978], [-23.54, 6.804, 16.033], [-27.599, 4.47, 16.992], [-26.167, 6.847, 17.03], [-30.314, 4.509, 16.92], [-28.791, 6.814, 16.084], [-33.104, 4.477, 16.889], [-31.642, 6.846, 16.116], [-35.958, 4.419, 16.858], [-34.518, 6.794, 16.247], [-19.16, 6.04, 19.218], [-17.757, 3.725, 19.218], [-21.966, 6.04, 19.218], [-20.563, 3.725, 19.218], [-24.772, 6.04, 19.218], [-23.369, 3.725, 19.218], [-27.579, 6.04, 19.218], [-26.176, 3.725, 19.218], [-30.385, 6.04, 19.218], [-28.982, 3.725, 19.218], [-33.192, 6.04, 19.218], [-31.788, 3.725, 19.218], [-35.998, 6.04, 19.218], [-34.595, 3.725, 19.218], [-19.16, 7.583, 21.521], [-17.757, 5.268, 21.521], [-21.966, 7.583, 21.521], [-20.563, 5.268, 21.521], [-24.772, 7.583, 21.521], [-23.369, 5.268, 21.521], [-27.579, 7.583, 21.521], [-26.176, 5.268, 21.521], [-30.385, 7.583, 21.521], [-28.982, 5.268, 21.521], [-33.192, 7.583, 21.521], [-31.788, 5.268, 21.521], [-35.998, 7.583, 21.521], [-34.595, 5.268, 21.521]]}, "structure_relaxed_by_DFT": {"cell_angstrom": [[0.0, 4.63, 0.0], [-19.644, 0.0, 0.0], [0.0, 0.0, 27.021]], "elements": ["C", "C", "C", "C", "C", "C", "Hf", "Hf", "Hf", "Hf", "Hf", "Hf", "C", "C", "C", "C", "C", "C", "Hf", "Hf", "Hf", "Hf", "Hf", "Hf", "C", "C", "C", "C", "C", "C", "Hf", "Hf", "Hf", "Hf", "Hf", "Hf", "C", "C", "C", "C", "C", "C", "Hf", "Hf", "Hf", "Hf", "Hf", "Hf", "C", "C", "C", "C", "C", "C", "Hf", "Hf", "Hf", "Hf", "Hf", "Hf", "Al", "Al", "Al", "Al", "Al", "Al", "Al", "Al", "Al", "Al", "Al", "Al", "Al", "Al", "Al", "Al", "Al", "Al", "Al", "Al", "Al", "Al", "Al", "Al", "Al", "Al", "Al", "Al", "Al", "Al", "Al", "Al", "Al", "Al", "Al", "Al", "Al", "Al", "Al", "Al", "Al", "Al", "Al", "Al", "Al", "Al", "Al", "Al", "Al", "Al", "Al", "Al", "Al", "Al", "Al", "Al"], "positions_angstrom": [[-16.37, 2.315, 5.5], [-13.096, 2.315, 5.5], [-9.822, 2.315, 5.5], [-6.548, 2.315, 5.5], [-3.274, 2.315, 5.5], [-19.644, 2.315, 5.5], [-16.371, 0.001, 5.58], [-13.097, 0.001, 5.58], [-9.822, 0.001, 5.58], [-6.548, 0.001, 5.58], [-3.274, 0.001, 5.58], [-0.0, 0.001, 5.58], [-14.734, 0.001, 7.022], [-11.46, 0.001, 7.022], [-8.186, 0.001, 7.022], [-4.912, 0.001, 7.022], [-1.638, 0.001, 7.022], [-18.008, 0.001, 7.022], [-14.733, 2.316, 7.056], [-11.459, 2.316, 7.056], [-8.185, 2.316, 7.056], [-4.911, 2.316, 7.056], [-1.637, 2.316, 7.056], [-18.007, 2.316, 7.056], [-16.37, 2.315, 8.716], [-13.096, 2.315, 8.716], [-9.822, 2.315, 8.716], [-6.548, 2.315, 8.716], [-3.274, 2.315, 8.716], [0.0, 2.315, 8.716], [-16.37, 0.0, 8.716], [-13.096, 0.0, 8.716], [-9.822, 0.0, 8.716], [-6.548, 0.0, 8.716], [-3.274, 0.0, 8.716], [0.0, 0.0, 8.716], [-14.73, 0.0, 10.372], [-11.455, -0.006, 10.346], [-8.184, -0.002, 10.389], [-4.937, -0.001, 10.377], [-1.634, 0.001, 10.367], [-17.998, 0.005, 10.442], [-14.724, 2.314, 10.29], [-11.449, 2.309, 10.275], [-8.193, 2.311, 10.305], [-4.925, 2.313, 10.288], [-1.636, 2.316, 10.296], [-18.004, 2.319, 10.381], [-16.259, 2.322, 12.063], [-13.006, 2.31, 11.911], [-9.829, 2.298, 11.986], [-6.573, 2.337, 12.071], [-3.351, 2.302, 11.928], [-0.091, 2.325, 12.025], [-16.326, 0.006, 11.954], [-13.069, -0.01, 11.876], [-9.849, -0.012, 11.883], [-6.569, -0.004, 11.932], [-3.287, -0.004, 11.846], [-0.02, 0.01, 11.933], [-19.224, 6.994, 13.997], [-17.939, 4.694, 14.562], [-21.564, 6.944, 13.224], [-20.86, 4.654, 14.577], [-24.553, 6.936, 13.255], [-23.619, 4.51, 14.583], [-27.891, 6.918, 13.265], [-26.147, 5.285, 14.852], [-31.076, 6.923, 13.211], [-28.676, 4.526, 14.595], [-34.085, 6.917, 13.17], [-31.472, 4.605, 14.518], [-36.337, 7.014, 14.08], [-34.444, 4.619, 14.531], [-19.202, 4.456, 16.913], [-17.754, 6.782, 16.763], [-22.023, 4.47, 16.928], [-20.597, 6.792, 16.618], [-24.739, 4.48, 16.97], [-23.421, 6.813, 16.113], [-27.556, 4.486, 16.979], [-26.138, 6.845, 16.952], [-30.3, 4.492, 16.91], [-28.846, 6.826, 16.198], [-33.098, 4.491, 16.868], [-31.683, 6.836, 16.237], [-35.968, 4.474, 16.874], [-34.54, 6.817, 16.402], [-19.156, 6.055, 19.164], [-17.753, 3.74, 19.164], [-21.963, 6.055, 19.164], [-20.56, 3.74, 19.164], [-24.769, 6.055, 19.164], [-23.366, 3.74, 19.164], [-27.575, 6.055, 19.164], [-26.172, 3.74, 19.164], [-30.382, 6.055, 19.164], [-28.978, 3.74, 19.164], [-33.188, 6.055, 19.164], [-31.785, 3.74, 19.164], [-35.994, 6.055, 19.164], [-34.591, 3.74, 19.164], [-19.156, 7.599, 21.467], [-17.753, 5.284, 21.467], [-21.963, 7.599, 21.467], [-20.56, 5.284, 21.467], [-24.769, 7.599, 21.467], [-23.366, 5.284, 21.467], [-27.575, 7.599, 21.467], [-26.172, 5.284, 21.467], [-30.382, 7.599, 21.467], [-28.978, 5.284, 21.467], [-33.188, 7.599, 21.467], [-31.785, 5.284, 21.467], [-35.994, 7.599, 21.467], [-34.591, 5.284, 21.467]]}, "work_of_adhesion_is_capped": "The calculated work to part is larger than the metal's own work of cohesion, so the work of adhesion is the latter. The work to part is the interface's, and a margin of under about 0.1 J/m² doesn't settle which would break first.", "notes_on_the_results": {"warnings": ["The film lies on a reconstruction that, when bare, is 0.27 J/m² above the other. The work to part assumes that the face has time to rebuild as it's bared, and would be 4.08 J/m² if it hadn't. A film that is laid cold may stay on the lower reconstruction, where it takes 2.52 J/m² to part.", "The face's reconstructions come from short searches, so the film or the bare face may prefer yet another.", "To fit the cell, the film's area is reduced by over 5%. The metal's surface energy is that strained film's. The comparison with measurements used unstrained ones, so it doesn't test this one.", "The work to part, the contact angle and any cap on the work of adhesion are the strained film's too. A thick film or a drop would shed the strain, and its values would need a less strained cell.", "In every placing that PET-MAD tried, some atom left its layer, so this interface is not abrupt."], "why_null": "work_to_part_by_PET_MAD_J_per_m2 and given_back_as_sides_relax_J_per_m2 weren't calculated for the slabs that give the work to part."}, "run_times": ["search of a film's placings with PET-MAD (116 atoms): 120 s on 16 vCPUs (Intel Xeon).", "r²SCAN+rVV10 relaxation of a slab, 6 runs (56 to 116 atoms): 37 to 1,489 s each on 16 vCPUs (AMD EPYC, Intel Xeon).", "r²SCAN+rVV10 single point of a bare slab, 2 runs (60 atoms): 29 to 41 s each on 16 vCPUs (AMD EPYC).", "r²SCAN+rVV10 single point of a bare film in the DFT code, 2 runs (56 atoms): 8 to 9 s each on 16 vCPUs (AMD EPYC).", "r²SCAN+rVV10 single point of a joined cell, 2 runs (116 atoms): 53 to 102 s each on 16 vCPUs (AMD EPYC, Intel Xeon).", "search of a film's placings with PET-MAD (116 atoms): 140 s on 16 vCPUs (AMD EPYC).", "r²SCAN+rVV10 relaxation of a joined cell (116 atoms): 202 s on 16 vCPUs (AMD EPYC).", "r²SCAN+rVV10 relaxation of a bare slab, 2 runs (60 atoms): 60 to 420 s each on 16 vCPUs (AMD EPYC).", "r²SCAN+rVV10 relaxation of a bare film in the DFT code, 2 runs (56 atoms): 82 to 167 s each on 16 vCPUs (AMD EPYC, Intel Xeon).", "r²SCAN+rVV10 relaxation of a metal's crystal and slab, 4 runs (8 atoms): 9 to 31 s each on 16 vCPUs (AMD EPYC, Intel Xeon)."]}